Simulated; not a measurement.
{"formula": "YMnC2", "space_group": "Amm2", "property": "orbital make-up of the electronic states", "method": {"name": "r²SCAN, with Löwdin's projections of the states", "program": "our DFT code", "known_error": "In our tests on 61 crystals, our DFT code and VASP agreed within 0.05 eV on a centre and 1 point on a share nine times in ten, but another choice of orbitals often changes a share by 10 to 60% of itself, and typically moves a centre by 0.1 eV, or by 0.3 for an early metal's d and 0.7 for a metal's p."}, "notes": ["Our DFT code projects the states on free atoms' orbitals, made orthogonal by Löwdin's method, and our own script averages over energy, so counts and shares are approximate.", "A shell's centre is the mean energy of the middle 80% of its filled states, over all its element's atoms, and its marks are the means around their 10% and 90% points. Its count includes its share of the bonds, so a formally empty shell has one too.", "Energies are from the Fermi level, and states are counted down to −12 eV, or −17 for Y 4d and C 2p. A shell may have gaps between its marks, so its centre is a mean and needn't be a level. Weight in a distant band can pull a mark far out, and the centre too.", "Densities of states are of both spins, and are converged to about 5%, except beside narrow peaks and in dips. Those at the Fermi level are averaged over about 0.1 eV, so beside a steep edge they take in its tail.", "The rest of the states lies in shells that aren't named, such as most elements' outer s, or in no orbital, as between the atoms. Most metals' empty p shells aren't projected on, so their neighbours' counts and shares take in part of that weight.", "The d shell of Y is wide enough to take in part of the neighbours' states, so its weight in the filled states and at the Fermi level can be too high.", "The remaining notes are on the crystal's structure and ground state.", "r²SCAN can give a metal moments that are too large, or that the real one lacks, and can choose the wrong order."], "caution": "The crystal's structure or ground state is in some doubt; see the notes after the results.", "structure": {"cell": {"a": 3.623, "b": 4.636, "c": 6.084}, "sites": [["Y", "2a", 0, 0, 0], ["Mn", "2b", 0.5, 0, 0.4034], ["C", "4e", 0.5, 0.1524, 0.7138]], "relaxed_in": "r²SCAN", "starting_structure": "a calculated one from the Open Quantum Materials Database"}, "values": {"filled_shells": {"Y 4d": {"electrons_per_atom": 2.0, "centre_eV": -3.52, "lower_mark_eV": -10.0, "upper_mark_eV": -0.6}, "Mn 3d": {"electrons_per_atom": 5.6, "centre_eV": -2.72, "lower_mark_eV": -5.7, "upper_mark_eV": -1.0}, "C 2p": {"electrons_per_atom": 3.3, "centre_eV": -4.86, "lower_mark_eV": -9.5, "upper_mark_eV": -1.6}}, "states_at_the_fermi_level_per_eV_per_atom": 0.3, "mean_states_per_eV_per_atom_in_ranges_from_the_fermi_level": {"−1.5 to 0 eV": 0.42, "−0.3 to 0 eV": 0.32, "0 to 0.3 eV": 0.27, "0 to 1.5 eV": 0.39}, "shares_at_the_fermi_level_percent": {"Mn 3d": 45, "Y 4d": 28, "C 2p": 19, "the rest": 8}, "states_at_the_fermi_level_per_eV_per_atom_of_its_element": {"Y 4d": 0.34, "Mn 3d": 0.53, "C 2p": 0.11}}, "ground_state": {"method": "r²SCAN", "program": "our DFT code", "energy_above_hull_meV_per_atom": 0, "magnetic_order": "ferromagnetic"}, "notes_on_the_results": {"notes": ["Within 1.5 eV of the Fermi level the density of states, per eV and atom and averaged over about 0.1 eV, is highest (0.83) at −1.35 eV. Within 1.5 eV of the Fermi level it is lowest (0.17) at +0.45 eV.", "The remaining notes are on the crystal's structure and ground state.", "Learned potentials relaxed some other structures of this formula and put them higher, and DFT didn't calculate them, so one may still be lower."]}, "run_times": {"this_property": ["Our DFT code, r²SCAN single point with density of states (4 atoms, 10×10×10 k-mesh, 18×18×18 k-mesh for the density of states, spin-polarised): 31 s on 16 vCPUs (AMD EPYC)."]}}